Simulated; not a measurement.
{"formula": "Zn8TeSe7", "space_group": "F-43m", "property": "point defect", "of": {"defect": "interstitial H"}, "method": {"name": "r²SCAN supercell at one k-point, searched from several starting structures in PBEsol, corrected for its size, and set against HSE06's band edges, with the energies of the states that are stable or nearly so from a larger supercell of 128 atoms", "program": "VASP 6.6.1, with our DFT code for the band edges and the permittivity, and pydefect 0.10.1 for the correction", "known_error": "Hydrogen's levels were 0.07 eV from measured ones on average in eight semiconductors; formation energies were 0.5 eV off for Schottky and Frenkel pairs, nearly all in halides, and a like calculation of neutral oxygen vacancies was 0.8 eV off; those tests had no larger supercell."}, "notes": ["H₂ is taken as no richer than at 1000 K and 1 bar, and all else is at 0 K.", "Only its likeliest places were calculated, so a lower one may have been missed. Only the nearest neighbours are listed, so longer bonds may be left out.", "The remaining notes are on the crystal's structure and ground state.", "The gap in r²SCAN is typically 20 to 30% too narrow, by our tests.", "With spin–orbit coupling a gap in r²SCAN is usually too narrow, so it needn't be nearer the real one than the gap without."], "values": {"host_band_gap_eV": 2.12, "stable_charges": [1, -1], "transition_levels": [{"charges": "+1/-1", "above_valence_band_eV": 1.34, "below_conduction_band_eV": 0.78}], "formation_energy_with_fermi_level_at_valence_band_top_eV": {"+1": 0.91, "0": 2.77, "-1": 3.6}, "formation_energy_with_fermi_level_in_mid_gap_eV": 1.98, "growth_for_these_energies": {"favours_the_defect": "most", "chemical_potentials_from_elements_at_0_K_eV": {"H": -0.71}, "in_equilibrium_with": ["H₂ gas at 1000 K and 1 bar"]}}, "structure": {"cell": {"a": 11.449}, "sites": [["Zn", "16e", 0.1299, 0.1299, 0.1299], ["Zn", "16e", 0.6247, 0.6247, 0.6247], ["Te", "4a", 0, 0, 0], ["Se", "4b", 0.5, 0.5, 0.5], ["Se", "24g", 0.5005, 0.25, 0.25]], "relaxed_in": "r²SCAN", "starting_structure": "an ordered model of a disordered alloy, made by putting other elements into a structure from the Materials Project or the Crystallography Open Database and relaxing it with the learned potential PET-OMat"}, "ground_state": {"method": "r²SCAN", "program": "our DFT code", "energy_above_hull_meV_per_atom": 13, "magnetic_order": "none"}, "notes_on_the_results": {"notes": ["Charges from +1 to −1 were calculated, in a supercell of 64 atoms whose images lie 11.4 Å apart. There, at one mean-value k-point, away from Γ, VASP relaxed 21 defect structures with PBEsol, and then, with r²SCAN, the best at each charge that the defect held. A relaxation stops, often at its first step in the second functional, once it is predicted to gain under 4 meV more in the first or 8 meV in the second, and that gain is counted. One that runs out of steps may have up to 50 meV left. The size correction (after Kumagai and Oba) uses a static permittivity of 9.7.", "Aligned by the mean electrostatic potential, HSE06's valence-band top lies 0.31 eV below r²SCAN's, and its conduction-band bottom 0.22 eV above r²SCAN's, whose gap is 1.60 eV with the supercell's settings. These values leave out spin–orbit coupling, which narrows the ground state's gap by 0.16 eV. Unless it is said below, a deep level stays put while those edges move, so its depth changes by that edge's shift.", "With r²SCAN, VASP also relaxed the states that are stable or nearly so in a larger supercell, of 128 atoms whose images lie 16.2 Å apart, and corrected them likewise. That changed their energies by −0.04 eV at +1, 0.00 eV at 0 and +0.01 eV at −1. The results include those changes, while the structures and any other state's energy are the first cell's. Counting from the valence-band top, the first cell alone gave (+1/−1) at 1.32 eV.", "The level (+1/−1) takes more than one electron at once (negative U), and there the charge 0 lies 0.52 eV higher.", "At a charge of +1, it has 1 Se at 1.51 Å. At a charge of −1, it has 3 Zn at 1.82 to 2.00 Å."]}, "run_times": {"this_property": ["Our DFT code, r²SCAN single point (16 atoms, 3×3×3 k-mesh): 9 s on 4 vCPUs (Intel Xeon 6975P-C).", "Our DFT code, HSE06 single point with band energies (16 atoms, 3×3×3 k-mesh, bands at 1 k-point): 46 s on 16 vCPUs (AMD EPYC).", "Our DFT code, r²SCAN single point with band energies (16 atoms, 4×4×4 k-mesh, bands at 4 k-points): 11 s on 4 vCPUs (AMD EPYC).", "Our DFT code, r²SCAN DFPT Γ-point phonons, permittivity and Born charges with their ground state (16 atoms, 4×4×4 k-mesh, 4×4×4 k-mesh for the density and further k-points of its own for the field's response): 81 s on 16 vCPUs (AMD EPYC).", "pydefect, finite-size charge corrections, 25 runs: 1 to 4 s each on 4 vCPUs (AMD EPYC), summing to 61 s.", "Its runs, timed or not, include those on the perfect crystal, and any on an element, but not those behind its hull of competing phases."]}}